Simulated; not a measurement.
{"formula": "Rh3ZnGa2", "space_group": "P4/mmm", "property": "optical response and colour of a metal", "method": {"name": "r²SCAN", "program": "dft", "known_error": "In our tests on 21 metals, its reflectance near 633 nm missed the measured one by 4 percentage points in the median, but by 19 to 28 in copper, TiN and AuAl₂, and in an earlier test by 38 in VN."}, "notes": ["The spectrum is that of independent particles, without local fields or spin–orbit coupling. The free electrons' damping isn't calculated, but taken as 0.1 eV. The transitions between bands are smeared by 0.1 eV, and their lifetimes, which would smooth peaks and dips, are left out.", "A reflectance is a flat surface's at normal incidence, and the colour is that of its mirror reflection in daylight. They and ε are means over polarisations. The film is free-standing and has that mean ε, and the sunlight is AM1.5G. The sphere is far smaller than the wavelength, and a value for a range is a mean over photon energy.", "The lowest plasmon is taken as the first energy at which ε₁ rises through zero with an ε₂ under 2, or under 5 if that zero is sharp. The strongest peak of energy loss can lie far higher. Over 8 eV ε₁ often grazes zero, so the plasmon can be many eV wide, and another zero could have counted. Its energy hasn't been tested against measurement."], "structure": {"cell": {"a": 2.994, "c": 8.975}, "sites": [["Rh", "1a", 0, 0, 0], ["Rh", "2g", 0, 0, 0.3289], ["Zn", "1d", 0.5, 0.5, 0.5], ["Ga", "2h", 0.5, 0.5, 0.1706]], "relaxed_in": "r²SCAN", "starting_structure": "a calculated one from the Open Quantum Materials Database"}, "values": {"unscreened_plasma_energy_of_free_electrons_eV": 5.04, "least_unscreened_plasma_energy_over_polarisations_eV": 4.84, "polarisation_of_plasmon_and_onset": "none, as they are those of the mean ε", "lowest_plasmon_eV": 19.49, "interband_onset_eV": null, "reflectance_percent": {"450 nm": 49, "550 nm": 49, "633 nm": 49, "650 nm": 49}, "permittivity_at_633_nm": {"ε1": 3.3, "ε2": 18}, "interband_ε2": {"0.5 eV": 16, "0.75 eV": 15, "1 eV": 17, "1.25 eV": 19, "1.5 eV": 19, "2 eV": 18, "3 eV": 13, "5 eV": 4.5}, "colour_CIELAB": {"L*": 75, "a*": 0, "b*": 0, "C*": 1}, "sunlight_absorbed_by_an_opaque_piece_percent": 46, "daylight_through_a_10_nm_film_percent": 26, "width_of_hyperbolic_range_eV": 0.0, "absorption_of_a_small_sphere_in_water_um2_per_um3": {"400 to 700 nm": 15, "700 to 1350 nm": 6.9}, "mean_interband_ε2_from_800_to_2500_nm": 17}, "ground_state": {"method": "r²SCAN", "program": "dft", "energy_above_hull_meV_per_atom": 16, "magnetic_order": "none"}, "notes_on_the_results": {"notes": ["The free electrons' plasma energy is 5.04 eV (5.1 across c and 4.8 along c). The mean ε₁ first rises through zero at 1.17 eV, but with an ε₂ of 20 that is too damped to count as a plasmon. The lowest zero that is sharp, or has little loss, is the plasmon at 19.49 eV.", "Up to 8 eV, the mean ε₂ of the transitions between bands has a local peak of 19 at 1.4 eV. It is already over 1 at 0.3 eV, the lowest energy that is looked at, so no onset is given. A clear window, in which it stays under 1 just above the plasmon, is looked for only where the plasmon lies under 5 eV.", "Between 0.5 and 5 eV, a small sphere of it in water absorbs with its most prominent peak at 4.40 eV, where its cross-section for each volume is 61 μm² per μm³ and ε is −0.45 + 6.0i for the polarisation that absorbs most. The sphere's plasmon needs ε₁ near −3.5 and a small ε₂.", "From 7.55 eV to 8 eV, the highest that is looked at, ε₁ is negative for one polarisation and positive for another, and that is the widest of several such stretches. But to count as hyperbolic it has to be larger in size than ε₂ in both, and no such range is 0.05 eV wide. Within that stretch it comes nearest at 7.72 eV, where ε is 0.80 + 8.3i across c and −0.51 + 8.3i along c.", "The remaining notes are on the crystal's structure and ground state.", "The crystal lies 16 meV per atom above another structure of this formula, one built by analogy with a form of Sc₂Rh₃Zn, in space group P-3m1."]}, "run_times": {"this_property": ["r²SCAN single point with independent-particle optics (6 atoms, 726 k-points, 41 empty bands, k·p interpolation between the k-points): 5.3 min on 4 vCPUs (AMD EPYC)."]}}